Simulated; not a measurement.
{"formula": "LiTl2InCl6", "space_group": "Fm-3m", "property": "band gap", "method": {"name": "HSE06, without phonons or spin–orbit coupling, but for the values that name the coupling", "program": "dft"}, "notes": ["The change that spin–orbit coupling makes to the gap is from HSE06 made self-consistent with it.", "In our tests on five halides of Tl or Pb, HSE06's gap with the coupling was 0.4 to 1.0 eV narrower than the measured one."], "values": {"band_gap_eV": 4.37, "gap_type": "indirect", "valence_top_at": "X", "conduction_bottom_at": "Γ", "least_direct_gap_eV": 4.44, "least_direct_gap_at": "Γ", "band_gap_with_spin_orbit_eV": 4.36, "least_direct_gap_with_spin_orbit_eV": 4.42}, "structure": {"cell": {"a": 9.985}, "sites": [["Li", "4a", 0, 0, 0], ["Tl", "8c", 0.25, 0.25, 0.25], ["In", "4b", 0.5, 0.5, 0.5], ["Cl", "24e", 0.2496, 0, 0]], "relaxed_in": "r²SCAN+rVV10", "starting_structure": "a calculated one from the Materials Project"}, "ground_state": {"method": "r²SCAN+rVV10", "program": "dft", "energy_above_hull_meV_per_atom": 6, "band_gap_eV": 3.64, "band_gap_with_spin_orbit_eV": 3.63, "magnetic_order": "none"}, "notes_on_the_results": {"notes": ["The remaining notes are on the crystal's structure and ground state.", "Another structure of this formula, one from Alexandria in space group P2_1/c, lies 6 meV per atom below the crystal."], "on_the_method": {"known_error": "In our tests on ten ionic halides to which it gave 4 to 6 eV, HSE06 was 1.1 to 2.6 eV narrower than the measured band gap."}}, "run_times": {"this_property": ["HSE06 single point with band energies (10 atoms, 3×3×3 k-mesh, bands at 3 k-points): 6 s on 16 vCPUs (Intel Xeon).", "HSE06 single point (10 atoms, 16 k-points): 3 s on 16 vCPUs (AMD EPYC).", "HSE06+SOC single point (10 atoms, 16 k-points): 15 s on 16 vCPUs (AMD EPYC).", "Together these used 6.4 vCPU-minutes."]}}